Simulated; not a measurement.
{"formula": "Sr2CeSnO6", "space_group": "P2_1/c", "property": "spin–orbit splittings at the band edges", "method": {"name": "r²SCAN with spin–orbit coupling", "program": "dft", "known_error": "In our tests on 11 semiconductors with no atom heavier than tellurium, r²SCAN's split-off energies were typically 5% under the measured ones (in Carrier and Wei, arXiv:cond-mat/0403409), while its gaps are usually too narrow, and its spin splittings have had only one test against measurement (Sakano et al., arXiv:1205.3005)."}, "notes": ["The bands, and so the gap, were made self-consistent with spin–orbit coupling, with no atom moved.", "The crystal has an inversion, which with time reversal keeps every level twofold, so no band's spins are split.", "Coordinates of k are in the reciprocal axes of the conventional cell.", "The remaining notes are on the crystal's structure and ground state.", "The gap in r²SCAN is typically 20 to 30% too narrow, by our tests."], "caution": "The crystal's structure or ground state is in some doubt; see the notes after the results.", "structure": {"cell": {"a": 5.875, "b": 5.969, "c": 10.192, "beta": 124.92}, "sites": [["Sr", "4e", 0.2609, 0.0404, 0.7507], ["Ce", "2a", 0, 0, 0], ["Sn", "2d", 0.5, 0, 0.5], ["O", "4e", 0.1737, 0.0275, 0.2601], ["O", "4e", 0.2634, 0.7005, 0.0451], ["O", "4e", 0.3493, 0.2177, 0.0467]], "relaxed_in": "r²SCAN", "starting_structure": "a calculated one from the Alexandria database"}, "values": {"r²SCAN_gap_without_the_coupling_eV": 2.61, "r²SCAN_gap_with_the_coupling_eV": 2.52, "valence_top_at": "zone-boundary point k = (0.5, 0, 0)", "conduction_bottom_at": "zone-boundary point k = (0.5, 0, 0)", "valence_spin_splitting_meV": 0, "valence_spin_splitting_coefficient_α_eV_Å": 0, "conduction_spin_splitting_meV": 0, "conduction_spin_splitting_coefficient_α_eV_Å": 0}, "ground_state": {"method": "r²SCAN", "program": "dft", "energy_above_hull_meV_per_atom": 6, "magnetic_order": "none"}, "notes_on_the_results": {"notes": ["Without the coupling, the valence edge at the zone-boundary point k = (0.5, 0, 0) has three levels within 159 meV. With it, the second pair of levels there lies 101 meV lower than the first, and the third 227 meV lower. The closest fit to one threefold level has a split-off energy of 142 meV. That doesn't count as a value, since without the coupling another level lies only 64 meV beyond them, and may be among those pairs.", "Without the coupling, the conduction edge isn't a threefold level that lies clear of the other bands, so it gets no split-off energy.", "The remaining notes are on the crystal's structure and ground state.", "Learned potentials relaxed some other structures of this formula and put them higher, and DFT didn't calculate them, so one may still be lower."]}, "run_times": {"this_property": ["r²SCAN+SOC single point with band energies (20 atoms, 36 k-points, with a search for the band edges over many further k-points): 18 s on 16 vCPUs (Intel Xeon)."]}}